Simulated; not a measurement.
{"formula": "MgNi2F6", "space_group": "P-31m", "property": "electronic permittivity and Born charges", "method": {"name": "HSE06 perturbation theory, with the ions held, on the structure from r²SCAN+U (U = 2.4 eV on Ni), in its magnetic order", "program": "dft", "known_error": "In our tests of HSE06 on 15 magnetic insulators, beside four in which it gave no value or didn't finish, the electronic permittivity was typically 6% from the measured one, and no crystal's mean error was much over 10%, except in two compounds of Eu, whose values were 20 and 51% too high."}, "notes": ["The indices and the reflectance, at normal incidence, hold well below the gap and above the vibrations, and the polarisability is by Clausius and Mossotti's relation. A single permittivity is a mean over directions, and the single index and the reflectance follow from the mean electronic permittivity. The principal indices are listed lowest first, and the birefringence is their spread.", "Tensors have x along a and y in the plane of a and b, and a Born tensor is that of the atom at its site's listed position, with a row for each direction of the field.", "The structure's stability wasn't tested in HSE06.", "The remaining notes are on the crystal's structure and ground state.", "In our tests on five chlorides and bromides, the gap in r²SCAN with a U was up to 1.5 eV too narrow. We have tested no fluoride, whose gap may be several eV too narrow.", "r²SCAN+U can choose the wrong magnetic order, or give one to a crystal that really has none."], "caution": "The crystal's structure or ground state is in some doubt; see the notes after the results.", "structure": {"cell": {"a": 5.041, "c": 4.436}, "sites": [["Mg", "1a", 0, 0, 0], ["Ni", "2d", "1/3", "2/3", 0.5], ["F", "6k", 0.3305, 0, 0.2554]], "relaxed_in": "r²SCAN+U (U = 2.4 eV on Ni)", "starting_structure": "a calculated one from the Alexandria database"}, "values": {"electronic_permittivity": 2.26, "refractive_index": 1.5, "principal_refractive_indices": [1.473, 1.521, 1.521], "birefringence": 0.047, "reflectance_below_the_gap": 0.041, "electronic_polarisability_Å3_per_formula_unit": 6.91, "electronic_permittivity_tensor": [[2.31, 0, 0], [0, 2.31, 0], [0, 0, 2.17]], "born_charges_e": [{"site": "Mg", "mean": 2.23, "tensor": [[2.17, 0, 0], [0, 2.17, 0], [0, 0, 2.34]]}, {"site": "Ni", "mean": 2.05, "tensor": [[2.19, 0, 0], [0, 2.19, 0], [0, 0, 1.75]]}, {"site": "F", "mean": -1.05, "tensor": [[-0.99, 0, -0.31], [0, -1.19, 0], [-0.33, 0, -0.97]]}]}, "ground_state": {"method": "r²SCAN+U", "program": "dft", "energy_above_hull_meV_per_atom": 28, "magnetic_order": "antiferromagnetic", "kind_of_order_is_decided_in_this_method": false}, "notes_on_the_results": {"notes": ["The remaining notes are on the crystal's structure and ground state.", "The magnetic order is undecided, since the lowest states are too close to rank with confidence.", "The gap depends on the order: in r²SCAN+U and on the same k-points, another state, with a net moment of 4.0 μB per formula unit, has a gap that is 0.15 eV narrower."]}, "run_times": {"this_property": ["HSE06 single point (18 atoms, 18 k-points, spin-polarised): 19 s on 16 vCPUs (AMD EPYC).", "HSE06 DFPT permittivity and Born charges with their ground state (18 atoms, 18 k-points, further k-points of its own for the field's response, spin-polarised): 2.6 min on 16 vCPUs (AMD EPYC).", "Together these used 47 vCPU-minutes."]}}